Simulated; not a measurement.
{"formula": "MgPd6Cu2", "space_group": "P-3m1", "property": "electric field gradients and quadrupole couplings", "method": {"name": "r²SCAN", "program": "our DFT code", "known_error": "In our tests on 74 crystals, 83 quadrupole couplings of various elements lay typically 10% from the measured ones, and within 25% four times in five, though small ones can be far off."}, "notes": ["The gradients are for atoms at rest. Vzz is the tensor's principal value of largest size. A coupling is the size of eQVzz/h, for the isotope's tabulated quadrupole moment Q (Stone, IAEA, INDC(NDS)-0833, 2021). A site's number counts its element's sites in the structure's order."], "caution": "Some of these results are doubtful; see the notes after them.", "structure": {"cell": {"a": 4.339, "c": 7.907}, "sites": [["Mg", "1a", 0, 0, 0], ["Pd", "2c", 0, 0, 0.3236], ["Pd", "2d", "1/3", "2/3", 0.1093], ["Pd", "2d", "1/3", "2/3", 0.451], ["Cu", "2d", "1/3", "2/3", 0.7763]], "relaxed_in": "r²SCAN", "starting_structure": "a calculated one from the Alexandria database"}, "values": {"sites": {"Mg": {"Vzz_1e21_V_per_m2": -0.35, "asymmetry": 0.0, "isotope": "25Mg", "quadrupole_coupling_size_MHz": 1.7, "highest_NQR_line_MHz": 0.51}, "Pd1": {"Vzz_1e21_V_per_m2": 2.08, "asymmetry": 0.0, "isotope": "105Pd", "quadrupole_coupling_size_MHz": 33.2, "highest_NQR_line_MHz": 9.96}, "Pd2": {"Vzz_1e21_V_per_m2": -1.56, "asymmetry": 0.0, "isotope": "105Pd", "quadrupole_coupling_size_MHz": 24.9, "highest_NQR_line_MHz": 7.48}, "Pd3": {"Vzz_1e21_V_per_m2": null}, "Cu": {"Vzz_1e21_V_per_m2": 0.36, "asymmetry": 0.0, "Vzz_axis": "along c (towards a neighbouring Pd)", "isotope": "63Cu", "quadrupole_coupling_size_MHz": 1.9, "highest_NQR_line_MHz": 0.951}}}, "ground_state": {"method": "r²SCAN", "program": "our DFT code", "energy_above_hull_meV_per_atom": 58, "magnetic_order": "none"}, "notes_on_the_results": {"notes": ["In 10²¹ V/m², Vzz comes out as −0.19 (asymmetry 0.00) at Pd3. That isn't given as a value, since it changes much with the k-points.", "At Cu, a coarser mesh of k-points changes the gradient by 18%.", "By Löwdin's projections, Cu's d orbitals hold 9.78 electrons, and dxy + dx²−y² − (dxz + dyz)/2 − dz² is +0.02, with z along the axis of Vzz. These counts move charge from anions to cations, so they compare only between sites with like neighbours, and to about 0.03 electron. A positive imbalance makes Vzz more positive, but uneven p orbitals, which aren't counted, often outweigh it.", "The gradient at Pd1 and Pd2 is what is left of large parts that cancel. In our repeats of gradients over 0.3 × 10²¹ V/m² that passed our other checks, our DFT code's and VASP's sizes differed by over a quarter at 3 of 36 sites of Pd and 12 of 55 of Pt.", "At Mg, Pd1 and Pd2, a coarser mesh of k-points may change the gradient by up to a quarter, or by 0.04 × 10²¹ V/m² where it is small.", "The remaining notes are on the crystal's structure and ground state.", "Another structure of this formula, one from Alexandria in space group P4_2/mnm, lies 33 meV per atom below the crystal."]}, "run_times": {"this_property": ["Our DFT code, r²SCAN single point with electric field gradients, 2 runs (9 atoms): 14 s (3,600 k-points) and 27 s (1,800 k-points) on 16 vCPUs.", "Our DFT code, r²SCAN single point (9 atoms, 972 k-points): 52 s on 4 vCPUs (Intel Xeon).", "Together these used 14 vCPU-minutes."]}}